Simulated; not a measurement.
{"material": "amorphous Si₆₅P₁₇B₁₃Y₅ oxide", "family": "silicate glasses and oxynitrides", "design": {"base": "Si", "second": "P", "second_percent": 17, "third": "B", "third_percent": 13, "fourth": "Y", "fourth_percent": 5, "nitrogen": 0}, "nominal_atomic_percent": {"B": 4.34, "O": 66.61, "P": 5.68, "Si": 21.7, "Y": 1.67}, "method": "One cell of this glass, which learned potentials quenched from the melt and DFT then relaxed. One cell's values scatter about the glass's. Springs kept the hot anions from pairing. So fast a quench leaves more disorder than a real glass has, and the composition may really crystallise or unmix. VASP then calculated the cells in r²SCAN+rVV10 at one k-point, without spin. A cell counts as relaxed if no force is over 0.15 eV/Å. A learned potential proposes how the ions follow a strain or a field, and directions in which it slides are pinned. That can leave one cell's modulus a fifth too high. The moduli are Voigt's averages, an upper bound. Neighbours are counted within 1.32 times the cation's usual distance to its three nearest anions, and their means are over the cations. The mean bond length averages each kind of bond's median. The formation energy is from the elements' crystals and molecules, whose runs had their own cutoff and k-meshes, with no correction. The electrons' responses are plain r²SCAN's. The spectrum is of independent electrons on a finer mesh, with the empty bands raised by HSE06's shift. Tauc's line is fitted where α is 30,000 to 200,000 per cm, and no gap is given where it ends well below the cells' lowest transitions. The index is at 633 nm, from ε∞ in a finite field, with that spectrum's dispersion.", "check_against_measurements": {"summary": "Against measurements on dense films and bulk glasses of oxides and oxynitrides, this method's mean error, and its root-mean-square error in a change, were: density 1% low and 5% (45 cases); Young's modulus 18% low and 21% (29 cases); index 1% high and 3% (34 cases); dielectric constant κ 3% low and 37% (76 cases); Tauc gap 13% low and 23% (31 cases, and 1 with no value). Over amorphous materials of all sorts, they were 1% high and 2% for 50 bond lengths, and 1% high and 13% for 53 coordination numbers. No formation energy or thermal conductivity was compared.", "properties": {"density": {"bar": "met", "least_change_taken_as_resolved": "12%"}, "Young's modulus": {"bar": "missed, with an error in a change of 21% (23% among films), against a bar of 11% and 64% for predicting no change", "least_change_taken_as_resolved": "26%"}, "refractive index": {"bar": "missed, with an error in a change of 4.1% among films, against a bar of 3.5% and 19% for predicting no change", "least_change_taken_as_resolved": "7%"}, "dielectric constant κ": {"bar": "missed, with an error in a change of 37% (45% among films), against a bar of 15% and 90% for predicting no change", "least_change_taken_as_resolved": "57%"}, "Tauc gap": {"bar": "missed, with an error in a change of 23%, against a bar of 9% and 39% for predicting no change", "least_change_taken_as_resolved": "26%"}, "mean bond length": {"bar": "missed, with an error in a change of 2.7% among films, against a bar of 2% and 22% for predicting no change", "least_change_taken_as_resolved": "4%"}, "mean coordination number": {"bar": "missed, with an error in a change of 13% (15% among films), against a bar of 10% and 69% for predicting no change", "least_change_taken_as_resolved": "17%"}}}, "atoms_in_the_cell": {"B": 4, "O": 68, "P": 6, "Si": 22, "Y": 2}, "density_g_per_cm3": 2.602, "youngs_modulus_gpa": 61.457, "mean_coordination": 3.912, "mean_bond_length_angstrom": 1.626, "formation_energy_ev_per_atom": -2.823, "bulk_modulus_gpa": 36.92, "shear_modulus_gpa": 25.134, "failures": [], "structure_from_the_learned_potential": {"cubic_cell_side_angstrom": 11.048, "positions_angstrom": {"B": [[10.407, 0.516, 3.018], [10.518, 9.6, 9.019], [3.122, 5.992, 4.867], [9.073, 5.885, 1.088]], "O": [[1.571, 0.446, 10.654], [3.865, 8.465, 2.8], [6.814, 5.659, 5.426], [10.197, 5.111, 9.402], [2.995, 9.278, 10.738], [3.205, 0.825, 6.651], [9.841, 10.804, 9.126], [7.278, 0.098, 5.147], [4.227, 5.781, 7.608], [0.383, 9.415, 7.989], [11.046, 2.802, 10.678], [10.328, 7.766, 3.112], [0.767, 8.268, 1.097], [5.927, 9.866, 3.206], [6.591, 9.91, 7.418], [3.342, 10.376, 4.588], [8.203, 3.457, 5.598], [10.294, 1.726, 3.505], [2.485, 10.611, 2.029], [8.357, 1.112, 0.117], [5.158, 3.697, 5.235], [8.813, 6.944, 0.274], [5.003, 4.531, 9.614], [10.358, 0.24, 1.638], [4.205, 0.405, 0.373], [8.267, 9.011, 4.045], [1.357, 4.984, 10.87], [1.622, 3.837, 2.208], [0.918, 2.04, 6.159], [4.418, 1.207, 9.022], [1.47, 8.7, 3.525], [6.082, 4.796, 3.187], [6.353, 10.806, 9.93], [6.303, 7.34, 2.719], [8.98, 5.453, 7.144], [3.989, 6.833, 10.483], [2.47, 4.886, 4.405], [2.593, 2.722, 11.037], [10.192, 2.191, 8.033], [10.228, 8.578, 9.835], [10.789, 4.634, 3.965], [6.108, 2.139, 11.028], [4.512, 6.107, 4.634], [1.311, 10.47, 5.824], [10.423, 8.634, 5.623], [0.401, 4.169, 7.357], [5.046, 8.702, 9.159], [2.526, 6.988, 5.511], [7.908, 1.046, 7.698], [6.13, 5.737, 0.642], [0.42, 6.657, 7.663], [10.06, 4.968, 0.946], [9.909, 11.019, 6.565], [1.302, 6.359, 2.657], [3.784, 4.769, 0.959], [8.129, 3.503, 10.354], [5.393, 8.734, 0.74], [8.276, 5.656, 2.195], [7.649, 8.535, 9.495], [10.471, 10.427, 3.823], [8.582, 9.545, 0.675], [7.959, 0.183, 2.57], [3.25, 9.376, 6.965], [6.482, 4.441, 7.649], [5.644, 1.301, 6.667], [7.758, 2.901, 1.77], [1.523, 2.243, 8.627], [4.171, 3.296, 7.628]], "P": [[5.581, 4.974, 4.677], [4.987, 4.564, 8.043], [2.825, 10.489, 6.066], [0.721, 7.768, 2.468], [7.65, 2.536, 0.304], [0.535, 2.636, 7.421]], "Si": [[2.33, 4.106, 0.797], [8.83, 0.006, 1.197], [10.475, 5.436, 7.841], [6.883, 0.3, 6.69], [4.349, 8.409, 10.591], [4.743, 5.462, 10.931], [9.871, 8.97, 4.128], [5.3, 0.912, 10.357], [7.706, 4.677, 6.465], [2.794, 9.585, 3.233], [9.459, 0.763, 7.896], [6.678, 5.892, 2.152], [11.011, 9.865, 6.474], [4.346, 1.676, 7.489], [5.406, 8.607, 2.361], [8.82, 8.392, 10.624], [6.454, 9.496, 8.982], [1.365, 2.015, 10.258], [7.368, 10.331, 3.764], [10.86, 4.446, 10.682], [1.186, 4.862, 3.412], [2.756, 10.724, 0.426]], "Y": [[9.071, 3.427, 3.576], [2.444, 7.285, 7.526]]}}, "structure_relaxed_by_dft": {"cubic_cell_side_angstrom": 11.048, "positions_angstrom": {"B": [[10.422, 0.524, 3.006], [10.523, 9.607, 9.02], [3.124, 5.999, 4.88], [9.081, 5.892, 1.093]], "O": [[1.565, 0.437, 10.64], [3.863, 8.462, 2.797], [6.807, 5.667, 5.442], [10.207, 5.113, 9.403], [2.991, 9.264, 10.733], [3.191, 0.828, 6.648], [9.842, 10.813, 9.123], [7.281, 0.106, 5.141], [4.232, 5.778, 7.606], [0.383, 9.422, 7.984], [11.047, 2.802, 10.682], [10.331, 7.769, 3.097], [0.793, 8.257, 1.105], [5.931, 9.875, 3.188], [6.605, 9.909, 7.414], [3.33, 10.37, 4.591], [8.193, 3.459, 5.592], [10.306, 1.734, 3.498], [2.469, 10.599, 2.025], [8.358, 1.122, 0.111], [5.15, 3.713, 5.252], [8.819, 6.951, 0.282], [4.999, 4.523, 9.612], [10.37, 0.252, 1.62], [4.197, 0.393, 0.372], [8.264, 9.017, 4.027], [1.365, 4.981, 10.883], [1.628, 3.834, 2.224], [0.92, 2.048, 6.16], [4.411, 1.204, 9.021], [1.472, 8.682, 3.538], [6.1, 4.795, 3.21], [6.35, 10.8, 9.926], [6.296, 7.334, 2.716], [8.979, 5.452, 7.15], [4.004, 6.82, 10.49], [2.46, 4.895, 4.426], [2.592, 2.716, 11.037], [10.192, 2.197, 8.023], [10.235, 8.586, 9.843], [10.777, 4.635, 3.97], [6.108, 2.128, 11.032], [4.516, 6.106, 4.622], [1.304, 10.475, 5.824], [10.415, 8.636, 5.613], [0.402, 4.173, 7.361], [5.043, 8.695, 9.152], [2.548, 7.0, 5.537], [7.902, 1.059, 7.695], [6.145, 5.703, 0.649], [0.425, 6.668, 7.666], [10.058, 4.964, 0.947], [9.9, 11.02, 6.562], [1.294, 6.351, 2.668], [3.793, 4.756, 0.969], [8.113, 3.499, 10.334], [5.397, 8.731, 0.734], [8.287, 5.668, 2.209], [7.652, 8.527, 9.494], [10.474, 10.424, 3.804], [8.581, 9.553, 0.674], [7.973, 0.197, 2.568], [3.24, 9.391, 6.971], [6.474, 4.436, 7.652], [5.63, 1.289, 6.661], [7.76, 2.913, 1.749], [1.517, 2.251, 8.623], [4.172, 3.296, 7.631]], "P": [[5.583, 4.982, 4.688], [4.983, 4.561, 8.046], [2.814, 10.494, 6.066], [0.73, 7.761, 2.473], [7.643, 2.536, 0.289], [0.532, 2.645, 7.418]], "Si": [[2.336, 4.094, 0.811], [8.838, 0.015, 1.189], [10.478, 5.444, 7.841], [6.882, 0.303, 6.686], [4.349, 8.4, 10.589], [4.752, 5.445, 10.937], [9.869, 8.969, 4.115], [5.293, 0.903, 10.358], [7.703, 4.677, 6.474], [2.788, 9.579, 3.233], [9.452, 0.772, 7.893], [6.685, 5.885, 2.161], [11.003, 9.865, 6.468], [4.336, 1.673, 7.487], [5.405, 8.609, 2.357], [8.823, 8.395, 10.626], [6.455, 9.489, 8.977], [1.363, 2.009, 10.255], [7.367, 10.344, 3.755], [10.865, 4.447, 10.685], [1.183, 4.857, 3.426], [2.746, 10.71, 0.421]], "Y": [[9.068, 3.423, 3.572], [2.457, 7.302, 7.55]]}}, "run_times": ["melt and quench on the learned potential PET-MAD-S 1.6 (with VASP's single points, to correct its pressure), 6 runs (101 to 102 atoms): 3,636 to 6,829 s each on 4 vCPUs (AMD EPYC, Intel Xeon).", "r²SCAN+rVV10 relaxation in VASP, 6 runs (101 to 102 atoms): 235 to 1,285 s each on 16 vCPUs (AMD EPYC, Intel Xeon).", "r²SCAN response to a field in VASP, 4 runs (101 to 102 atoms): 732 to 1,963 s each on 16 vCPUs (AMD EPYC, Intel Xeon).", "r²SCAN response to a field in VASP (again, by damped steps, as the Born charges had missed their sum rule), 2 runs (102 atoms): 2,351 to 2,822 s each on 16 vCPUs (AMD EPYC).", "r²SCAN+rVV10 force constants in VASP, 4 runs (101 to 102 atoms): 460 to 791 s each on 16 vCPUs (AMD EPYC, Intel Xeon).", "r²SCAN+rVV10 elastic constants in VASP, 6 runs (101 to 102 atoms): 690 to 1,268 s each on 16 vCPUs (AMD EPYC, Intel Xeon).", "HSE06 levels in VASP, 4 runs (101 to 102 atoms): 195 to 439 s each on 16 vCPUs (AMD EPYC).", "r²SCAN optical spectrum in VASP, 4 runs (101 to 102 atoms): 349 to 876 s each on 16 vCPUs (AMD EPYC, Intel Xeon)."]}